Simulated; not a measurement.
{"formula": "Ta6Mn5Ru", "space_group": "Immm", "property": "Mössbauer parameters", "of": {"nucleus": "99Ru"}, "method": {"name": "r²SCAN", "program": "dft", "known_error": "In our tests its isomer shifts missed 11 measured ones by 0.06 mm/s on average, of a range of 1.9."}, "notes": ["The parameters are for atoms at rest. Velocities are for the γ ray of 89.4 keV. The coupling is eQVzz, for the excited level's tabulated quadrupole moment Q of +231 mb (Stone, IAEA, INDC(NDS)-0833, 2021).", "The isomer shift is against Ru metal, from the density at the nucleus by a straight line that is fitted to the measured shifts of 11 sites. Four of those are complex ions, which we calculated in salts of our own choice. We haven't compared this nucleus's calculated couplings with measured ones.", "Spin–orbit coupling is left out, which can move the gradients at and beside Ta. In our tests it moved some heavy elements' by next to nothing, and Bi's in Bi₂Se₃ by over half.", "Where the asymmetry is near 1, the signs and Vzz's axis say little."], "structure": {"cell": {"a": 4.335, "b": 6.132, "c": 12.992}, "sites": [["Ta", "4g", 0, 0.2437, 0], ["Ta", "8l", 0, 0.2531, 0.3307], ["Mn", "2b", 0, 0.5, 0.5], ["Mn", "4i", 0, 0, 0.1666], ["Mn", "4j", 0.5, 0, 0.3335], ["Ru", "2c", 0.5, 0.5, 0]], "relaxed_in": "r²SCAN", "starting_structure": "a calculated one from the Alexandria database"}, "values": {"sites": {"Ru": {"isomer_shift_mm_per_s": 0.16, "quadrupole_coupling_mm_per_s": 0.08, "Vzz_1e21_V_per_m2": 0.97, "asymmetry": 0.82, "Vzz_axis": "along b"}}}, "ground_state": {"method": "r²SCAN", "program": "dft", "energy_above_hull_meV_per_atom": 0, "magnetic_order": "none"}, "notes_on_the_results": {"notes": ["By Löwdin's projections, Ru's d orbitals hold 7.31 electrons, and dxy + dx²−y² − (dxz + dyz)/2 − dz² is +0.01, with z along the axis of Vzz. These counts move charge from anions to cations, so they compare only between sites with like neighbours, and to about 0.03 electron. A positive imbalance makes Vzz more positive, but uneven p orbitals, which aren't counted, often outweigh it."]}, "run_times": {"this_property": ["r²SCAN single point with electric field gradients, 2 runs (12 atoms): 9 s (540 k-points) and 24 s (1,125 k-points) on 16 vCPUs (AMD EPYC).", "r²SCAN single point (12 atoms, 540 k-points): 16 s on 16 vCPUs (AMD EPYC).", "Together these used 13 vCPU-minutes."]}}